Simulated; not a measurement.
{"material": "amorphous Y₀.₈Sr₀.₂O₁.₀₂N₀.₂₅ on GaN", "family": "amorphous insulators on GaN and silicon carbide", "design": {"channel": "GaN", "host": "Y", "guest": "Sr", "share": 0.2, "nitrogen": 0.2}, "what": "one periodic stack of partly crystallised Y₀.₈Sr₀.₂O₁.₀₂N₀.₂₅ and GaN(0001), with two interfaces", "formula": "Ga120Sr9Y37H18N133O54", "method": "Quenched from the melt with the learned potential PET-MAD, and partly relaxed in r²SCAN with the channel's inner planes held. The barriers use this stack's line-up, HSE06 edges for the channel, and dielectric-dependent PBE0 edges for the vibrating glass. The channel is two mirrored halves, whose backs are capped with hydrogen and face each other across a gap.", "check_against_measurements": {"summary": "Barriers for holes were compared with 18 photoemission values from three groups, mostly of simple oxides on GaN. A change of insulator within one group's values was 0.63 eV off, against 1.03 eV for predicting no change, but among the metal oxides alone it was hardly better than predicting no change. Barriers for electrons failed the same check (1.6 eV off, no better than no change), and oxynitrides, the interface's own dipole and the other properties are unchecked.", "properties": {"barrier for holes": {"bar": "missed, with an error in a change of 0.63 eV, where 0.5 was allowed and predicting no change gives 1.03", "least_change_taken_as_resolved": "0.65 eV"}}, "failed": {"barrier for electrons": "an error in a change of 1.63 eV, against a bar of 0.50 and 1.60 for predicting no change"}}, "known_limit": "Against 12 measured cases on GaN and SiC, ten of this method's conduction edges were within about 0.8 eV, as often high as low. MgO's was about 3 eV too low, and that of an oxide of Al and Ti 1.5 eV too high. So a change in the barrier for electrons between insulators was no better than predicting none.", "caveats": ["By our own rule, a cell is partly crystallised if its cations' strongest Bragg peak is over half a perfect crystal's. Glassy ones have 0.15 to 0.4 of it, and some lie between.", "The hybrid's gaps of these glasses can miss those of real films by about 2 eV either way. Silica's is 9.9 eV against a measured 8.9 (Afanas'ev and Stesmans, 2000), and MgO's barriers on GaN are 2.3 eV for holes and 0.1 for electrons, against a measured 1.2 and 2.8 (Supardan and colleagues, 2019)."], "quench_ps": 13.8, "partly_crystallised": true, "strongest_bragg_peak_of_the_cations": 0.658, "barriers_ev": {"electrons": 1.036, "holes": -0.594}, "r2scan_gap_at_one_k_point_ev": 1.166, "largest_force_left_ev_angstrom": 0.084, "structure_from_learned_potential": {"lattice_angstrom": [[9.567, 5.524, 0.0], [-9.567, 5.524, 0.0], [0.0, 0.0, 48.606]], "sites_fractional": [["Ga", 0.0114, 0.5008, 0.5794], ["Ga", 0.1549, 0.8326, 0.5792], ["Ga", 0.0051, 0.0179, 0.5796], ["Ga", 0.1636, 0.3345, 0.5683], ["Ga", 0.3383, 0.6886, 0.5791], ["Ga", 0.345, 0.1619, 0.5798], ["Ga", 0.4888, 0.4985, 0.5779], ["Ga", 0.6773, 0.834, 0.5784], ["Ga", 0.4825, 0.9763, 0.5782], ["Ga", 0.6685, 0.341, 0.578], ["Ga", 0.8331, 0.6645, 0.5686], ["Ga", 0.8191, 0.1628, 0.5782], ["N", 0.166, 0.673, 0.5643], ["N", 0.3247, 0.99, 0.5638], ["N", 0.1779, 0.1715, 0.5642], ["N", 0.3284, 0.5101, 0.5643], ["N", 0.5135, 0.8328, 0.5623], ["N", 0.4996, 0.3374, 0.5646], ["N", 0.6619, 0.6602, 0.5641], ["N", 0.8357, 0.005, 0.5648], ["N", 0.6518, 0.1626, 0.5655], ["N", 0.8423, 0.5007, 0.5634], ["N", 0.9945, 0.8425, 0.5644], ["N", 0.9907, 0.3258, 0.5631], ["Ga", 0.1669, 0.6678, 0.5244], ["Ga", 0.3327, 0.9985, 0.5241], ["Ga", 0.1684, 0.1646, 0.5234], ["Ga", 0.3351, 0.5043, 0.5233], ["Ga", 0.5017, 0.8337, 0.5233], ["Ga", 0.4996, 0.3333, 0.5244], ["Ga", 0.6639, 0.6665, 0.5231], ["Ga", 0.8336, 0.0007, 0.5244], ["Ga", 0.6637, 0.1652, 0.5247], ["Ga", 0.8345, 0.4975, 0.523], ["Ga", 0.0025, 0.8371, 0.5234], ["Ga", 0.9961, 0.3323, 0.5229], ["N", 0.0, 0.5, 0.5106], ["N", 0.1667, 0.8333, 0.5106], ["N", 0.0, 0.0, 0.5106], ["N", 0.1667, 0.3333, 0.5106], ["N", 0.3333, 0.6667, 0.5106], ["N", 0.3333, 0.1667, 0.5106], ["N", 0.5, 0.5, 0.5106], ["N", 0.6667, 0.8333, 0.5106], ["N", 0.5, 0.0, 0.5106], ["N", 0.6667, 0.3333, 0.5106], ["N", 0.8333, 0.6667, 0.5106], ["N", 0.8333, 0.1667, 0.5106], ["Ga", 0.0, 0.5, 0.4704], ["Ga", 0.1667, 0.8333, 0.4704], ["Ga", 0.0, 0.0, 0.4704], ["Ga", 0.1667, 0.3333, 0.4704], ["Ga", 0.3333, 0.6667, 0.4704], ["Ga", 0.3333, 0.1667, 0.4704], ["Ga", 0.5, 0.5, 0.4704], ["Ga", 0.6667, 0.8333, 0.4704], ["Ga", 0.5, 0.0, 0.4704], ["Ga", 0.6667, 0.3333, 0.4704], ["Ga", 0.8333, 0.6667, 0.4704], ["Ga", 0.8333, 0.1667, 0.4704], ["N", 0.1667, 0.6667, 0.4572], ["N", 0.3333, 1.0, 0.4572], ["N", 0.1667, 0.1667, 0.4572], ["N", 0.3333, 0.5, 0.4572], ["N", 0.5, 0.8333, 0.4572], ["N", 0.5, 0.3333, 0.4572], ["N", 0.6667, 0.6667, 0.4572], ["N", 0.8333, 1.0, 0.4572], ["N", 0.6667, 0.1667, 0.4572], ["N", 0.8333, 0.5, 0.4572], ["N", 0.0, 0.8333, 0.4572], ["N", 1.0, 0.3333, 0.4572], ["Ga", 0.1667, 0.6667, 0.417], ["Ga", 0.3333, 1.0, 0.417], ["Ga", 0.1667, 0.1667, 0.417], ["Ga", 0.3333, 0.5, 0.417], ["Ga", 0.5, 0.8333, 0.417], ["Ga", 0.5, 0.3333, 0.417], ["Ga", 0.6667, 0.6667, 0.417], ["Ga", 0.8333, 1.0, 0.417], ["Ga", 0.6667, 0.1667, 0.417], ["Ga", 0.8333, 0.5, 0.417], ["Ga", 0.0, 0.8333, 0.417], ["Ga", 1.0, 0.3333, 0.417], ["N", 0.0, 0.5, 0.4038], ["N", 0.1667, 0.8333, 0.4038], ["N", 0.0, 0.0, 0.4038], ["N", 0.1667, 0.3333, 0.4038], ["N", 0.3333, 0.6667, 0.4038], ["N", 0.3333, 0.1667, 0.4038], ["N", 0.5, 0.5, 0.4038], ["N", 0.6667, 0.8333, 0.4038], ["N", 0.5, 0.0, 0.4038], ["N", 0.6667, 0.3333, 0.4038], ["N", 0.8333, 0.6667, 0.4038], ["N", 0.8333, 0.1667, 0.4038], ["Ga", 0.0, 0.5, 0.3635], ["Ga", 0.1667, 0.8333, 0.3635], ["Ga", 0.0, 0.0, 0.3635], ["Ga", 0.1667, 0.3333, 0.3635], ["Ga", 0.3333, 0.6667, 0.3635], ["Ga", 0.3333, 0.1667, 0.3635], ["Ga", 0.5, 0.5, 0.3635], ["Ga", 0.6667, 0.8333, 0.3635], ["Ga", 0.5, 0.0, 0.3635], ["Ga", 0.6667, 0.3333, 0.3635], ["Ga", 0.8333, 0.6667, 0.3635], ["Ga", 0.8333, 0.1667, 0.3635], ["N", 0.1667, 0.6667, 0.3503], ["N", 0.3333, 1.0, 0.3503], ["N", 0.1667, 0.1667, 0.3503], ["N", 0.3333, 0.5, 0.3503], ["N", 0.5, 0.8333, 0.3503], ["N", 0.5, 0.3333, 0.3503], ["N", 0.6667, 0.6667, 0.3503], ["N", 0.8333, 1.0, 0.3503], ["N", 0.6667, 0.1667, 0.3503], ["N", 0.8333, 0.5, 0.3503], ["N", 0.0, 0.8333, 0.3503], ["N", 1.0, 0.3333, 0.3503], ["H", 0.3333, 1.0, 0.3294], ["H", 0.1667, 0.1667, 0.3294], ["H", 0.3333, 0.5, 0.3294], ["H", 0.5, 0.8333, 0.3294], ["H", 0.6667, 0.6667, 0.3294], ["H", 0.6667, 0.1667, 0.3294], ["H", 0.8333, 0.5, 0.3294], ["H", 0.0, 0.8333, 0.3294], ["H", 1.0, 0.3333, 0.3294], ["Ga", 0.9987, 0.5102, 0.998], ["Ga", 0.1619, 0.8337, 0.0001], ["Ga", 0.0057, 0.0018, 0.9998], ["Ga", 0.1502, 0.335, 0.9953], ["Ga", 0.3399, 0.6675, 0.9998], ["Ga", 0.3335, 0.1729, 0.0103], ["Ga", 0.4945, 0.4998, 0.9997], ["Ga", 0.6773, 0.8629, 0.0008], ["Ga", 0.4906, 1.0, 0.9992], ["Ga", 0.6693, 0.3335, 0.9998], ["Ga", 0.8228, 0.6696, 0.9999], ["Ga", 0.8226, 0.1528, 0.9984], ["N", 0.1715, 0.6705, 0.0125], ["N", 0.3275, 0.0014, 0.0146], ["N", 0.1661, 0.1754, 0.0126], ["N", 0.3243, 0.4939, 0.0122], ["N", 0.5002, 0.8399, 0.0132], ["N", 0.505, 0.3381, 0.0141], ["N", 0.6575, 0.6759, 0.0119], ["N", 0.8471, 0.0069, 0.0159], ["N", 0.6609, 0.1638, 0.0127], ["N", 0.8294, 0.505, 0.0126], ["N", 0.9947, 0.831, 0.0132], ["N", 0.9861, 0.3332, 0.0113], ["Ga", 0.1672, 0.6664, 0.0529], ["Ga", 0.333, 0.9974, 0.0548], ["Ga", 0.1627, 0.1679, 0.054], ["Ga", 0.3313, 0.4985, 0.0527], ["Ga", 0.5, 0.8337, 0.0534], ["Ga", 0.5041, 0.3369, 0.0548], ["Ga", 0.6657, 0.6685, 0.0529], ["Ga", 0.8348, 0.0008, 0.0547], ["Ga", 0.6665, 0.1662, 0.053], ["Ga", 0.8339, 0.501, 0.053], ["Ga", 0.9991, 0.8329, 0.0533], ["Ga", 0.9977, 0.3332, 0.0521], ["N", 0.0, 0.5, 0.0666], ["N", 0.1667, 0.8333, 0.0666], ["N", 0.0, 0.0, 0.0666], ["N", 0.1667, 0.3333, 0.0666], ["N", 0.3333, 0.6667, 0.0666], ["N", 0.3333, 0.1667, 0.0666], ["N", 0.5, 0.5, 0.0666], ["N", 0.6667, 0.8333, 0.0666], ["N", 0.5, 0.0, 0.0666], ["N", 0.6667, 0.3333, 0.0666], ["N", 0.8333, 0.6667, 0.0666], ["N", 0.8333, 0.1667, 0.0666], ["Ga", 0.0, 0.5, 0.1069], ["Ga", 0.1667, 0.8333, 0.1069], ["Ga", 0.0, 0.0, 0.1069], ["Ga", 0.1667, 0.3333, 0.1069], ["Ga", 0.3333, 0.6667, 0.1069], ["Ga", 0.3333, 0.1667, 0.1069], ["Ga", 0.5, 0.5, 0.1069], ["Ga", 0.6667, 0.8333, 0.1069], ["Ga", 0.5, 0.0, 0.1069], ["Ga", 0.6667, 0.3333, 0.1069], ["Ga", 0.8333, 0.6667, 0.1069], ["Ga", 0.8333, 0.1667, 0.1069], ["N", 0.1667, 0.6667, 0.12], ["N", 0.3333, 1.0, 0.12], ["N", 0.1667, 0.1667, 0.12], ["N", 0.3333, 0.5, 0.12], ["N", 0.5, 0.8333, 0.12], ["N", 0.5, 0.3333, 0.12], ["N", 0.6667, 0.6667, 0.12], ["N", 0.8333, 1.0, 0.12], ["N", 0.6667, 0.1667, 0.12], ["N", 0.8333, 0.5, 0.12], ["N", 0.0, 0.8333, 0.12], ["N", 1.0, 0.3333, 0.12], ["Ga", 0.1667, 0.6667, 0.1603], ["Ga", 0.3333, 1.0, 0.1603], ["Ga", 0.1667, 0.1667, 0.1603], ["Ga", 0.3333, 0.5, 0.1603], ["Ga", 0.5, 0.8333, 0.1603], ["Ga", 0.5, 0.3333, 0.1603], ["Ga", 0.6667, 0.6667, 0.1603], ["Ga", 0.8333, 1.0, 0.1603], ["Ga", 0.6667, 0.1667, 0.1603], ["Ga", 0.8333, 0.5, 0.1603], ["Ga", 0.0, 0.8333, 0.1603], ["Ga", 1.0, 0.3333, 0.1603], ["N", 0.0, 0.5, 0.1735], ["N", 0.1667, 0.8333, 0.1735], ["N", 0.0, 0.0, 0.1735], ["N", 0.1667, 0.3333, 0.1735], ["N", 0.3333, 0.6667, 0.1735], ["N", 0.3333, 0.1667, 0.1735], ["N", 0.5, 0.5, 0.1735], ["N", 0.6667, 0.8333, 0.1735], ["N", 0.5, 0.0, 0.1735], ["N", 0.6667, 0.3333, 0.1735], ["N", 0.8333, 0.6667, 0.1735], ["N", 0.8333, 0.1667, 0.1735], ["Ga", 0.0, 0.5, 0.2137], ["Ga", 0.1667, 0.8333, 0.2137], ["Ga", 0.0, 0.0, 0.2137], ["Ga", 0.1667, 0.3333, 0.2137], ["Ga", 0.3333, 0.6667, 0.2137], ["Ga", 0.3333, 0.1667, 0.2137], ["Ga", 0.5, 0.5, 0.2137], ["Ga", 0.6667, 0.8333, 0.2137], ["Ga", 0.5, 0.0, 0.2137], ["Ga", 0.6667, 0.3333, 0.2137], ["Ga", 0.8333, 0.6667, 0.2137], ["Ga", 0.8333, 0.1667, 0.2137], ["N", 0.1667, 0.6667, 0.2269], ["N", 0.3333, 1.0, 0.2269], ["N", 0.1667, 0.1667, 0.2269], ["N", 0.3333, 0.5, 0.2269], ["N", 0.5, 0.8333, 0.2269], ["N", 0.5, 0.3333, 0.2269], ["N", 0.6667, 0.6667, 0.2269], ["N", 0.8333, 1.0, 0.2269], ["N", 0.6667, 0.1667, 0.2269], ["N", 0.8333, 0.5, 0.2269], ["N", 0.0, 0.8333, 0.2269], ["N", 1.0, 0.3333, 0.2269], ["H", 0.3333, 1.0, 0.2479], ["H", 0.1667, 0.1667, 0.2479], ["H", 0.3333, 0.5, 0.2479], ["H", 0.5, 0.8333, 0.2479], ["H", 0.6667, 0.6667, 0.2479], ["H", 0.6667, 0.1667, 0.2479], ["H", 0.8333, 0.5, 0.2479], ["H", 0.0, 0.8333, 0.2479], ["H", 1.0, 0.3333, 0.2479], ["O", 0.1811, 0.3764, 0.7164], ["Y", 0.3802, 0.6715, 0.8774], ["Y", 0.4157, 0.3418, 0.8768], ["O", 0.8162, 0.6929, 0.7208], ["Y", 0.6336, 0.1332, 0.9385], ["O", 0.4474, 0.9944, 0.962], ["O", 0.3795, 0.6727, 0.9622], ["Y", 0.4045, 0.1456, 0.698], ["O", 0.7213, 0.8204, 0.6155], ["O", 0.6446, 0.6061, 0.6618], ["O", 0.6091, 0.3941, 0.8514], ["O", 0.4266, 0.0202, 0.7947], ["Sr", 0.743, 0.2845, 0.8713], ["Y", 0.8461, 0.0336, 0.6444], ["Y", 0.4231, 0.5129, 0.8132], ["N", 0.5119, 0.6766, 0.7131], ["O", 0.2221, 0.5743, 0.9127], ["Y", 0.5542, 0.0133, 0.7619], ["O", 0.526, 0.0512, 0.7161], ["N", 0.9369, 0.2539, 0.6693], ["O", 0.8688, 0.3991, 0.718], ["O", 0.0103, 0.5645, 0.9615], ["Y", 0.2813, 0.5967, 0.7564], ["Y", 0.3199, 0.4549, 0.9363], ["O", 0.5421, 0.5672, 0.9084], ["Y", 0.0509, 0.1361, 0.7105], ["O", 0.822, 0.0166, 0.7102], ["Y", 0.8528, 0.4033, 0.7647], ["N", 0.057, 0.4874, 0.6157], ["O", 0.9583, 0.5917, 0.7916], ["O", 0.4927, 0.3607, 0.7181], ["Y", 0.3867, 0.9974, 0.8807], ["N", 0.3018, 0.9286, 0.6675], ["O", 0.417, 0.8088, 0.749], ["N", 0.8674, 0.9075, 0.9103], ["Y", 0.5092, 0.701, 0.6401], ["O", 0.1827, 0.6614, 0.7187], ["O", 0.1661, 0.858, 0.9629], ["O", 0.5845, 0.7777, 0.8523], ["Y", 0.4062, 0.8041, 0.7026], ["Sr", 0.7301, 0.48, 0.6951], ["O", 0.4658, 0.8684, 0.9093], ["N", 0.9429, 0.5029, 0.8508], ["O", 0.313, 0.2577, 0.6654], ["N", 0.2928, 0.5905, 0.6642], ["O", 0.2021, 0.0619, 0.717], ["Y", 0.4612, 0.881, 0.8216], ["Sr", 0.2952, 0.1067, 0.9422], ["O", 0.95, 0.5881, 0.6627], ["Y", 0.507, 0.3459, 0.6371], ["O", 0.3832, 0.4863, 0.7678], ["Y", 0.6663, 0.4904, 0.9374], ["Y", 0.7411, 0.7265, 0.8832], ["Y", 0.9768, 0.8107, 0.9366], ["O", 0.8416, 0.2322, 0.9165], ["O", 0.4813, 0.4529, 0.9628], ["Y", 0.7305, 0.7996, 0.6976], ["Y", 0.1789, 0.0221, 0.6429], ["O", 0.0357, 0.0107, 0.9619], ["Y", 0.7856, 0.546, 0.8223], ["Sr", 0.0676, 0.8063, 0.7081], ["N", 0.3971, 0.8207, 0.6117], ["Y", 0.1818, 0.6965, 0.64], ["N", 0.9442, 0.9023, 0.6656], ["Sr", 0.6126, 0.796, 0.9384], ["Sr", 0.2875, 0.2374, 0.7616], ["O", 0.5461, 0.0714, 0.8486], ["Y", 0.8589, 0.7184, 0.6402], ["Y", 0.4885, 0.2108, 0.82], ["O", 0.2822, 0.779, 0.8561], ["O", 0.0423, 0.1286, 0.7544], ["Y", 0.0724, 0.47, 0.6949], ["N", 0.8912, 0.7656, 0.8497], ["O", 0.0366, 0.0859, 0.6159], ["O", 0.9375, 0.0533, 0.821], ["O", 0.7903, 0.6747, 0.9621], ["N", 0.3845, 0.1373, 0.6165], ["O", 0.3161, 0.1277, 0.8593], ["Y", 0.7553, 0.1684, 0.7054], ["O", 0.1785, 0.8708, 0.9075], ["O", 0.6743, 0.3566, 0.7917], ["Y", 0.9357, 0.1012, 0.9371], ["O", 0.8512, 0.6195, 0.9071], ["O", 0.6739, 0.3232, 0.9613], ["O", 0.6568, 0.9456, 0.7952], ["O", 0.3595, 0.2958, 0.8084], ["Y", 0.3864, 0.4674, 0.6965], ["Y", 0.089, 0.5444, 0.8164], ["N", 0.7403, 0.0167, 0.9661], ["O", 0.7712, 0.1778, 0.7536], ["Y", 0.4928, 0.0202, 0.6415], ["O", 0.2732, 0.2695, 0.9124], ["O", 0.5208, 0.1922, 0.9081], ["O", 0.705, 0.4101, 0.6141], ["O", 0.0879, 0.817, 0.6163], ["O", 0.6059, 0.243, 0.6658], ["O", 0.3168, 0.6487, 0.8039], ["Y", 0.2871, 0.7825, 0.9394], ["Sr", 0.0632, 0.0416, 0.8594], ["O", 0.0209, 0.3788, 0.7851], ["Y", 0.913, 0.1462, 0.7831], ["Y", 0.7519, 0.8468, 0.8209], ["Y", 0.8543, 0.3601, 0.6383], ["O", 0.6541, 0.635, 0.8031], ["O", 0.3463, 0.4781, 0.8575], ["Y", 0.0146, 0.4337, 0.9315], ["Y", 0.0272, 0.6978, 0.8732], ["Sr", 0.6191, 0.5825, 0.7535], ["N", 0.1074, 0.3304, 0.9567], ["Sr", 0.179, 0.3615, 0.6356], ["O", 0.7794, 0.1524, 0.6157], ["O", 0.6101, 0.9115, 0.663], ["O", 0.4453, 0.491, 0.6152]]}, "structure_after_r2scan": {"lattice_angstrom": [[9.567, 5.524, 0.0], [-9.567, 5.524, 0.0], [0.0, 0.0, 48.606]], "sites_fractional": [["Ga", 0.0141, 0.4981, 0.5798], ["Ga", 0.1559, 0.8283, 0.5793], ["Ga", 0.0072, 0.0149, 0.58], ["Ga", 0.1646, 0.3347, 0.5698], ["Ga", 0.3419, 0.6869, 0.5794], ["Ga", 0.3476, 0.1584, 0.5801], ["Ga", 0.4914, 0.4949, 0.578], ["Ga", 0.6793, 0.8316, 0.5789], ["Ga", 0.4855, 0.9781, 0.5784], ["Ga", 0.6728, 0.34, 0.5782], ["Ga", 0.834, 0.6636, 0.5696], ["Ga", 0.8214, 0.159, 0.5787], ["N", 0.1687, 0.6703, 0.5644], ["N", 0.3254, 0.9865, 0.5637], ["N", 0.1796, 0.1713, 0.5648], ["N", 0.3314, 0.5085, 0.5646], ["N", 0.5161, 0.8336, 0.5625], ["N", 0.5027, 0.3347, 0.5648], ["N", 0.6628, 0.6585, 0.564], ["N", 0.8378, 0.0022, 0.5649], ["N", 0.6559, 0.1621, 0.5656], ["N", 0.8449, 0.501, 0.5636], ["N", 0.9967, 0.8404, 0.5645], ["N", 0.9911, 0.323, 0.563], ["Ga", 0.1672, 0.6677, 0.5247], ["Ga", 0.3326, 0.998, 0.5242], ["Ga", 0.1689, 0.1652, 0.524], ["Ga", 0.335, 0.5039, 0.5237], ["Ga", 0.5023, 0.8339, 0.5236], ["Ga", 0.5, 0.333, 0.5247], ["Ga", 0.6641, 0.6663, 0.5234], ["Ga", 0.8338, 0.0005, 0.5247], ["Ga", 0.6642, 0.1652, 0.525], ["Ga", 0.8349, 0.4979, 0.5234], ["Ga", 0.0024, 0.8368, 0.5237], ["Ga", 0.9964, 0.3319, 0.5232], ["N", 0.0, 0.5, 0.5106], ["N", 0.1667, 0.8333, 0.5106], ["N", 0.0, 0.0, 0.5106], ["N", 0.1667, 0.3333, 0.5106], ["N", 0.3333, 0.6667, 0.5106], ["N", 0.3333, 0.1667, 0.5106], ["N", 0.5, 0.5, 0.5106], ["N", 0.6667, 0.8333, 0.5106], ["N", 0.5, 0.0, 0.5106], ["N", 0.6667, 0.3333, 0.5106], ["N", 0.8333, 0.6667, 0.5106], ["N", 0.8333, 0.1667, 0.5106], ["Ga", 0.0, 0.5, 0.4704], ["Ga", 0.1667, 0.8333, 0.4704], ["Ga", 0.0, 0.0, 0.4704], ["Ga", 0.1667, 0.3333, 0.4704], ["Ga", 0.3333, 0.6667, 0.4704], ["Ga", 0.3333, 0.1667, 0.4704], ["Ga", 0.5, 0.5, 0.4704], ["Ga", 0.6667, 0.8333, 0.4704], ["Ga", 0.5, 0.0, 0.4704], ["Ga", 0.6667, 0.3333, 0.4704], ["Ga", 0.8333, 0.6667, 0.4704], ["Ga", 0.8333, 0.1667, 0.4704], ["N", 0.1667, 0.6667, 0.4572], ["N", 0.3333, 1.0, 0.4572], ["N", 0.1667, 0.1667, 0.4572], ["N", 0.3333, 0.5, 0.4572], ["N", 0.5, 0.8333, 0.4572], ["N", 0.5, 0.3333, 0.4572], ["N", 0.6667, 0.6667, 0.4572], ["N", 0.8333, 1.0, 0.4572], ["N", 0.6667, 0.1667, 0.4572], ["N", 0.8333, 0.5, 0.4572], ["N", 0.0, 0.8333, 0.4572], ["N", 1.0, 0.3333, 0.4572], ["Ga", 0.1667, 0.6667, 0.417], ["Ga", 0.3333, 1.0, 0.417], ["Ga", 0.1667, 0.1667, 0.417], ["Ga", 0.3333, 0.5, 0.417], ["Ga", 0.5, 0.8333, 0.417], ["Ga", 0.5, 0.3333, 0.417], ["Ga", 0.6667, 0.6667, 0.417], ["Ga", 0.8333, 1.0, 0.417], ["Ga", 0.6667, 0.1667, 0.417], ["Ga", 0.8333, 0.5, 0.417], ["Ga", 0.0, 0.8333, 0.417], ["Ga", 1.0, 0.3333, 0.417], ["N", 0.0, 0.5, 0.4038], ["N", 0.1667, 0.8333, 0.4038], ["N", 0.0, 0.0, 0.4038], ["N", 0.1667, 0.3333, 0.4038], ["N", 0.3333, 0.6667, 0.4038], ["N", 0.3333, 0.1667, 0.4038], ["N", 0.5, 0.5, 0.4038], ["N", 0.6667, 0.8333, 0.4038], ["N", 0.5, 0.0, 0.4038], ["N", 0.6667, 0.3333, 0.4038], ["N", 0.8333, 0.6667, 0.4038], ["N", 0.8333, 0.1667, 0.4038], ["Ga", 0.0, 0.5, 0.3635], ["Ga", 0.1667, 0.8333, 0.3635], ["Ga", 0.0, 0.0, 0.3635], ["Ga", 0.1667, 0.3333, 0.3635], ["Ga", 0.3333, 0.6667, 0.3635], ["Ga", 0.3333, 0.1667, 0.3635], ["Ga", 0.5, 0.5, 0.3635], ["Ga", 0.6667, 0.8333, 0.3635], ["Ga", 0.5, 0.0, 0.3635], ["Ga", 0.6667, 0.3333, 0.3635], ["Ga", 0.8333, 0.6667, 0.3635], ["Ga", 0.8333, 0.1667, 0.3635], ["N", 0.1667, 0.6667, 0.3503], ["N", 0.3333, 1.0, 0.3503], ["N", 0.1667, 0.1667, 0.3503], ["N", 0.3333, 0.5, 0.3503], ["N", 0.5, 0.8333, 0.3503], ["N", 0.5, 0.3333, 0.3503], ["N", 0.6667, 0.6667, 0.3503], ["N", 0.8333, 1.0, 0.3503], ["N", 0.6667, 0.1667, 0.3503], ["N", 0.8333, 0.5, 0.3503], ["N", 0.0, 0.8333, 0.3503], ["N", 1.0, 0.3333, 0.3503], ["H", 0.3333, 1.0, 0.3294], ["H", 0.1667, 0.1667, 0.3294], ["H", 0.3333, 0.5, 0.3294], ["H", 0.5, 0.8333, 0.3294], ["H", 0.6667, 0.6667, 0.3294], ["H", 0.6667, 0.1667, 0.3294], ["H", 0.8333, 0.5, 0.3294], ["H", 0.0, 0.8333, 0.3294], ["H", 1.0, 0.3333, 0.3294], ["Ga", 0.0008, 0.5069, 0.9979], ["Ga", 0.1634, 0.8305, 1.0], ["Ga", 0.0073, 0.9982, 0.9997], ["Ga", 0.1522, 0.3309, 0.9951], ["Ga", 0.3412, 0.6643, 1.0], ["Ga", 0.3351, 0.1716, 0.0097], ["Ga", 0.4975, 0.499, 0.9999], ["Ga", 0.6792, 0.8618, 0.0001], ["Ga", 0.4916, 0.9961, 0.9992], ["Ga", 0.6709, 0.33, 0.9993], ["Ga", 0.8252, 0.6662, 0.0], ["Ga", 0.8245, 0.149, 0.9983], ["N", 0.1728, 0.6677, 0.0127], ["N", 0.3288, 0.9999, 0.0143], ["N", 0.167, 0.172, 0.0128], ["N", 0.3263, 0.4909, 0.0124], ["N", 0.5017, 0.8372, 0.0134], ["N", 0.5071, 0.3363, 0.0139], ["N", 0.661, 0.6751, 0.0119], ["N", 0.8494, 0.0045, 0.016], ["N", 0.6624, 0.1606, 0.0126], ["N", 0.8314, 0.5016, 0.0125], ["N", 0.9967, 0.8281, 0.0134], ["N", 0.9881, 0.3305, 0.0112], ["Ga", 0.1673, 0.6661, 0.0528], ["Ga", 0.333, 0.9974, 0.0544], ["Ga", 0.1631, 0.1678, 0.0537], ["Ga", 0.3312, 0.498, 0.0526], ["Ga", 0.5002, 0.8335, 0.0533], ["Ga", 0.504, 0.3365, 0.0544], ["Ga", 0.6662, 0.6689, 0.0526], ["Ga", 0.8351, 0.0007, 0.0546], ["Ga", 0.6666, 0.1658, 0.0528], ["Ga", 0.834, 0.5005, 0.0528], ["Ga", 0.9992, 0.8326, 0.0532], ["Ga", 0.9978, 0.3328, 0.0518], ["N", 0.0, 0.5, 0.0666], ["N", 0.1667, 0.8333, 0.0666], ["N", 0.0, 0.0, 0.0666], ["N", 0.1667, 0.3333, 0.0666], ["N", 0.3333, 0.6667, 0.0666], ["N", 0.3333, 0.1667, 0.0666], ["N", 0.5, 0.5, 0.0666], ["N", 0.6667, 0.8333, 0.0666], ["N", 0.5, 0.0, 0.0666], ["N", 0.6667, 0.3333, 0.0666], ["N", 0.8333, 0.6667, 0.0666], ["N", 0.8333, 0.1667, 0.0666], ["Ga", 0.0, 0.5, 0.1069], ["Ga", 0.1667, 0.8333, 0.1069], ["Ga", 0.0, 0.0, 0.1069], ["Ga", 0.1667, 0.3333, 0.1069], ["Ga", 0.3333, 0.6667, 0.1069], ["Ga", 0.3333, 0.1667, 0.1069], ["Ga", 0.5, 0.5, 0.1069], ["Ga", 0.6667, 0.8333, 0.1069], ["Ga", 0.5, 0.0, 0.1069], ["Ga", 0.6667, 0.3333, 0.1069], ["Ga", 0.8333, 0.6667, 0.1069], ["Ga", 0.8333, 0.1667, 0.1069], ["N", 0.1667, 0.6667, 0.12], ["N", 0.3333, 1.0, 0.12], ["N", 0.1667, 0.1667, 0.12], ["N", 0.3333, 0.5, 0.12], ["N", 0.5, 0.8333, 0.12], ["N", 0.5, 0.3333, 0.12], ["N", 0.6667, 0.6667, 0.12], ["N", 0.8333, 1.0, 0.12], ["N", 0.6667, 0.1667, 0.12], ["N", 0.8333, 0.5, 0.12], ["N", 0.0, 0.8333, 0.12], ["N", 1.0, 0.3333, 0.12], ["Ga", 0.1667, 0.6667, 0.1603], ["Ga", 0.3333, 1.0, 0.1603], ["Ga", 0.1667, 0.1667, 0.1603], ["Ga", 0.3333, 0.5, 0.1603], ["Ga", 0.5, 0.8333, 0.1603], ["Ga", 0.5, 0.3333, 0.1603], ["Ga", 0.6667, 0.6667, 0.1603], ["Ga", 0.8333, 1.0, 0.1603], ["Ga", 0.6667, 0.1667, 0.1603], ["Ga", 0.8333, 0.5, 0.1603], ["Ga", 0.0, 0.8333, 0.1603], ["Ga", 1.0, 0.3333, 0.1603], ["N", 0.0, 0.5, 0.1735], ["N", 0.1667, 0.8333, 0.1735], ["N", 0.0, 0.0, 0.1735], ["N", 0.1667, 0.3333, 0.1735], ["N", 0.3333, 0.6667, 0.1735], ["N", 0.3333, 0.1667, 0.1735], ["N", 0.5, 0.5, 0.1735], ["N", 0.6667, 0.8333, 0.1735], ["N", 0.5, 0.0, 0.1735], ["N", 0.6667, 0.3333, 0.1735], ["N", 0.8333, 0.6667, 0.1735], ["N", 0.8333, 0.1667, 0.1735], ["Ga", 0.0, 0.5, 0.2137], ["Ga", 0.1667, 0.8333, 0.2137], ["Ga", 0.0, 0.0, 0.2137], ["Ga", 0.1667, 0.3333, 0.2137], ["Ga", 0.3333, 0.6667, 0.2137], ["Ga", 0.3333, 0.1667, 0.2137], ["Ga", 0.5, 0.5, 0.2137], ["Ga", 0.6667, 0.8333, 0.2137], ["Ga", 0.5, 0.0, 0.2137], ["Ga", 0.6667, 0.3333, 0.2137], ["Ga", 0.8333, 0.6667, 0.2137], ["Ga", 0.8333, 0.1667, 0.2137], ["N", 0.1667, 0.6667, 0.2269], ["N", 0.3333, 1.0, 0.2269], ["N", 0.1667, 0.1667, 0.2269], ["N", 0.3333, 0.5, 0.2269], ["N", 0.5, 0.8333, 0.2269], ["N", 0.5, 0.3333, 0.2269], ["N", 0.6667, 0.6667, 0.2269], ["N", 0.8333, 1.0, 0.2269], ["N", 0.6667, 0.1667, 0.2269], ["N", 0.8333, 0.5, 0.2269], ["N", 0.0, 0.8333, 0.2269], ["N", 1.0, 0.3333, 0.2269], ["H", 0.3333, 1.0, 0.2479], ["H", 0.1667, 0.1667, 0.2479], ["H", 0.3333, 0.5, 0.2479], ["H", 0.5, 0.8333, 0.2479], ["H", 0.6667, 0.6667, 0.2479], ["H", 0.6667, 0.1667, 0.2479], ["H", 0.8333, 0.5, 0.2479], ["H", 0.0, 0.8333, 0.2479], ["H", 1.0, 0.3333, 0.2479], ["O", 0.1932, 0.3611, 0.7153], ["Y", 0.386, 0.6519, 0.877], ["Y", 0.421, 0.3241, 0.8762], ["O", 0.8218, 0.6761, 0.7215], ["Y", 0.6348, 0.122, 0.9384], ["O", 0.4481, 0.9851, 0.9621], ["O", 0.3799, 0.6643, 0.9628], ["Y", 0.4121, 0.1347, 0.6977], ["O", 0.7256, 0.812, 0.6155], ["O", 0.6483, 0.5964, 0.6633], ["O", 0.6139, 0.376, 0.8513], ["O", 0.4243, 0.0037, 0.7951], ["Sr", 0.748, 0.2646, 0.8707], ["Y", 0.8501, 0.0213, 0.6459], ["Y", 0.4229, 0.4888, 0.8128], ["N", 0.513, 0.6606, 0.716], ["O", 0.2271, 0.5605, 0.9128], ["Y", 0.557, 0.008, 0.7621], ["O", 0.5343, 0.0424, 0.7156], ["N", 0.9465, 0.2442, 0.669], ["O", 0.88, 0.3859, 0.7185], ["O", 0.0163, 0.5513, 0.961], ["Y", 0.3109, 0.5924, 0.7543], ["Y", 0.325, 0.4448, 0.9362], ["O", 0.5443, 0.561, 0.9079], ["Y", 0.0599, 0.1218, 0.7095], ["O", 0.8294, 0.0028, 0.7079], ["Y", 0.8589, 0.3842, 0.7653], ["N", 0.0621, 0.4761, 0.6155], ["O", 0.9626, 0.5711, 0.7919], ["O", 0.5047, 0.3481, 0.7172], ["Y", 0.3931, 0.9764, 0.8801], ["N", 0.3071, 0.9165, 0.6674], ["O", 0.425, 0.8071, 0.7489], ["N", 0.8574, 0.8878, 0.9125], ["Y", 0.513, 0.6904, 0.6401], ["O", 0.1962, 0.6493, 0.7187], ["O", 0.1655, 0.8442, 0.9628], ["O", 0.5888, 0.7588, 0.8526], ["Y", 0.4163, 0.7967, 0.7026], ["Sr", 0.7422, 0.4666, 0.6951], ["O", 0.4677, 0.8537, 0.9097], ["N", 0.9466, 0.4852, 0.851], ["O", 0.3192, 0.2423, 0.6652], ["N", 0.3004, 0.5784, 0.6641], ["O", 0.2113, 0.0487, 0.7172], ["Y", 0.4585, 0.86, 0.8204], ["Sr", 0.2957, 0.0874, 0.9403], ["O", 0.9563, 0.5782, 0.6628], ["Y", 0.513, 0.3347, 0.6372], ["O", 0.3908, 0.4619, 0.768], ["Y", 0.6687, 0.4825, 0.9369], ["Y", 0.7441, 0.7149, 0.8827], ["Y", 0.9772, 0.7979, 0.9362], ["O", 0.8436, 0.219, 0.917], ["O", 0.4915, 0.4592, 0.963], ["Y", 0.7326, 0.7804, 0.6991], ["Y", 0.1836, 0.0101, 0.6435], ["O", 0.0378, 0.0007, 0.9622], ["Y", 0.7922, 0.5291, 0.8225], ["Sr", 0.0763, 0.793, 0.7088], ["N", 0.4004, 0.8079, 0.6125], ["Y", 0.1878, 0.6852, 0.6407], ["N", 0.9534, 0.8908, 0.6661], ["Sr", 0.6127, 0.7831, 0.9383], ["Sr", 0.2878, 0.2138, 0.7618], ["O", 0.5508, 0.0524, 0.848], ["Y", 0.8657, 0.7074, 0.6409], ["Y", 0.4919, 0.1926, 0.8202], ["O", 0.2886, 0.7608, 0.8559], ["O", 0.0459, 0.1133, 0.7531], ["Y", 0.0838, 0.4565, 0.6956], ["N", 0.8955, 0.7483, 0.8493], ["O", 0.04, 0.0754, 0.6166], ["O", 0.9365, 0.0237, 0.8183], ["O", 0.7958, 0.6621, 0.9623], ["N", 0.3922, 0.1272, 0.6161], ["O", 0.3268, 0.1113, 0.8594], ["Y", 0.7629, 0.155, 0.7057], ["O", 0.1811, 0.8542, 0.9071], ["O", 0.6734, 0.3403, 0.7901], ["Y", 0.9339, 0.0859, 0.937], ["O", 0.8528, 0.6076, 0.9072], ["O", 0.6724, 0.3141, 0.9611], ["O", 0.6552, 0.9291, 0.7951], ["O", 0.353, 0.2683, 0.8099], ["Y", 0.4008, 0.458, 0.6961], ["Y", 0.0932, 0.5234, 0.8164], ["N", 0.7409, 0.0085, 0.9668], ["O", 0.7754, 0.1604, 0.7529], ["Y", 0.4986, 0.008, 0.6418], ["O", 0.2932, 0.2647, 0.9134], ["O", 0.5237, 0.1729, 0.9073], ["O", 0.7128, 0.405, 0.6144], ["O", 0.0914, 0.806, 0.6163], ["O", 0.6129, 0.2329, 0.6651], ["O", 0.3229, 0.6281, 0.803], ["Y", 0.286, 0.7671, 0.9389], ["Sr", 0.08, 0.0205, 0.8518], ["O", 0.0079, 0.3455, 0.7887], ["Y", 0.9098, 0.12, 0.7819], ["Y", 0.7484, 0.8237, 0.8199], ["Y", 0.8602, 0.3483, 0.6387], ["O", 0.6541, 0.6109, 0.8036], ["O", 0.3478, 0.4582, 0.8573], ["Y", 0.0188, 0.4198, 0.931], ["Y", 0.0279, 0.6792, 0.8733], ["Sr", 0.6257, 0.5462, 0.7545], ["N", 0.1109, 0.3181, 0.9567], ["Sr", 0.1826, 0.3475, 0.6368], ["O", 0.7818, 0.1406, 0.6161], ["O", 0.6115, 0.8975, 0.6636], ["O", 0.4521, 0.4818, 0.6155]]}, "definitions": "The barrier for holes is the channel's valence edge less the insulator's, and that for electrons is the insulator's conduction edge less the channel's. By our own rule, the glass's valence edge passes over one filled level for every 20 anions, which in oxides usually puts it 0.2 to 0.7 eV under the highest, and with nitrogen can put it further. Its conduction edge passes over up to as many empty levels that are spread over fewer than ten atoms.", "run_times": ["r²SCAN and HSE06 on the channel's crystal (4 atoms): 11 s on 16 vCPUs (Intel Xeon).", "melt, quench and vibrations of the glass with PET-MAD, 6 runs (100 atoms): 846 to 2,064 s each on 4 vCPUs (AMD EPYC, Intel Xeon).", "r²SCAN relaxation of the glass in the DFT code, 6 runs (100 atoms): 187 to 1,008 s each on 16 vCPUs (Intel Xeon).", "levels of the glass in the DFT code, once with HSE06 and twice with dielectric-dependent PBE0, 6 runs (100 atoms): 358 to 815 s each on 16 vCPUs (Intel Xeon).", "melt and quench of the insulator on the channel with PET-MAD, 10 runs (281 atoms): 1,152 to 2,495 s each on 16 vCPUs (AMD EPYC, Intel Xeon).", "r²SCAN relaxation of the stack in the DFT code, 10 runs (371 atoms): 714 to 1,581 s each on 16 vCPUs (Intel Xeon)."]}